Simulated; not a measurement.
{"formula": "MnNiIrGa", "space_group": "I-4m2", "property": "Bader charges", "method": {"name": "r²SCAN, with Bader's analysis of the density", "program": "our DFT code", "known_error": "In our tests on over 100 crystals, our DFT code's and VASP's mean charges of an element differed by 0.01 e in the median, and by about 0.3 e at most, in perchlorates, where our DFT code's match a calculation with all the electrons."}, "notes": ["A Bader charge is not an oxidation state: in a salt it's usually smaller, and in an alloy it also counts how the atoms share the space.", "Our own script averages the atoms' charges, and gives any maximum of the density on a bond between two like atoms of a non-metal or metalloid to those atoms.", "Electrons between the atoms, as in an electride, count as an atom's unless the density has a maximum there.", "The values leave out spin–orbit coupling.", "The remaining notes are on the crystal's structure and ground state.", "r²SCAN can give a metal moments that are too large, or that the real one lacks, and can choose the wrong order."], "caution": "The crystal's structure or ground state is in some doubt; see the notes after the results.", "values": {"mean_charges_e": {"Mn": 0.84, "Ni": -0.13, "Ir": -1.23, "Ga": 0.52}, "mean_basin_volumes_Å3": {"Mn": 9.9, "Ni": 11.7, "Ir": 19.2, "Ga": 11.2}}, "structure": {"cell": {"a": 3.928, "c": 6.736}, "sites": [["Mn", "2a", 0, 0, 0], ["Ni", "2c", 0, 0.5, 0.25], ["Ir", "2d", 0, 0.5, 0.75], ["Ga", "2b", 0, 0, 0.5]], "relaxed_in": "r²SCAN", "starting_structure": "a calculated one from the Alexandria database"}, "ground_state": {"method": "r²SCAN", "program": "our DFT code", "energy_above_hull_meV_per_atom": 0, "magnetic_order": "antiferromagnetic"}, "notes_on_the_results": {"notes": ["The remaining notes are on the crystal's structure and ground state.", "The crystal's relaxation began in space group F-43m with 4 atoms in the primitive cell, and didn't keep that symmetry.", "Against the structure on which the magnetic orders were first compared, the lowest one's relaxation strains the crystal by up to 12.4%."]}, "run_times": {"this_property": ["Our DFT code, r²SCAN single point with Bader charges (8 atoms, 810 k-points, spin-polarised): 61 s on 4 vCPUs (AMD EPYC)."]}}